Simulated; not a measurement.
{"formula": "BaTe2", "space_group": "I4/mcm", "property": "point defect", "of": {"defect": "Sb on Te's site"}, "method": {"name": "DD-RSH-CAM supercell at one k-point, with the atoms held where r²SCAN+rVV10 left them after a search in PBEsol, and corrected for its size", "program": "VASP 6.6.1, with our DFT code for the band gap and the permittivities, and pydefect 0.10.1 for the correction", "known_error": "Four deep acceptors' levels were 0.4 to 1.2 eV deeper than measured."}, "notes": ["Charges from +1 to −1 were calculated, in a supercell of 48 atoms whose images lie 13.5 Å apart. There, at one mean-value k-point, away from Γ, VASP relaxed nine defect structures with PBEsol, and then, with r²SCAN+rVV10, the best at each charge that the defect held. A relaxation stops, often at its first step in the second functional, once it is predicted to gain under 4 meV more in the first or 8 meV in the second, and that gain is counted. One that runs out of steps may have up to 50 meV left. The size correction (after Kumagai and Oba) uses a static permittivity of 9.6 to 11.8 by axis.", "Only the nearest neighbours are listed, so longer bonds may be left out.", "The remaining notes are on the crystal's structure and ground state.", "Without spin–orbit coupling, a narrow gap in r²SCAN+rVV10 of a compound of Sb, Te, Hg or Tl can be too wide as well as too narrow."], "caution": "The crystal's structure or ground state is in some doubt; see the notes after the results.", "structure": {"cell": {"a": 7.204, "c": 8.925}, "sites": [["Ba", "4a", 0, 0, 0.25], ["Te", "8h", 0.1368, 0.6368, 0]], "relaxed_in": "r²SCAN+rVV10", "starting_structure": "a calculated one from the Materials Project"}, "values": {"host_band_gap_eV": 1.33, "stable_charges": [0, -1], "transition_levels": [{"charges": "0/-1", "above_valence_band_eV": 0.35, "below_conduction_band_eV": 0.98}]}, "ground_state": {"method": "r²SCAN+rVV10", "program": "our DFT code", "energy_above_hull_meV_per_atom": 0, "magnetic_order": "none"}, "notes_on_the_results": {"notes": ["VASP then ran DD-RSH-CAM on three of the defect's structures and on the perfect cell, with the atoms held. Those are the states that were stable in r²SCAN or might become so, and the hybrid hasn't tested any other charge. The valence-band top is the perfect cell's highest level, moved by r²SCAN's step from its k-point to the true top, and the gap of 1.3 eV is DD-RSH-CAM's by our DFT code. These values leave out spin–orbit coupling, which narrows the ground state's gap by 0.05 eV. DD-RSH-CAM's share of exact exchange falls from 100% at short range to 13% at long range, which is the inverse of the crystal's electronic permittivity, and is half way between at 0.4 Å.", "As the Fermi level rises through the gap, the defect's charge goes from 0 to −1. (0/−1) lies 0.35 eV above the valence-band top and 0.98 eV below the conduction-band bottom. No positive state was found to be stable in the gap (though the crossing (+1/0) lies only 0.13 eV inside the valence band).", "Counting from the valence-band top, the study from r²SCAN+rVV10's energies, in HSE06's gap of 1.1 eV, has (0/−1) at 0.21 eV. That puts (0/−1) 0.91 eV below HSE06's conduction-band bottom.", "At a charge of −1, it has 2 Te at 2.82 to 3.09 Å, where Te had 1 Te at 2.79 Å, and lies 0.3 Å off the site. At a charge of 0, with one unpaired electron and 40% of the atoms' spin on one Sb, it has 1 Te at 2.80 Å, where Te had 1 Te at 2.79 Å.", "The remaining notes are on the crystal's structure and ground state.", "Learned potentials relaxed some other structures of this formula and put them higher, and DFT didn't calculate them, so one may still be lower."]}, "run_times": {"this_property": ["Our DFT code, r²SCAN DFPT permittivity and Born charges with their ground state (6 atoms, 75 k-points, 7×7×7 k-mesh for the density and further k-points of its own for the field's response): 83 s on 4 vCPUs (AMD EPYC).", "Our DFT code, RPA@r²SCAN dielectric matrix at one q-point with its ground state (6 atoms, 4 k-points, 966 empty bands, 150 eV screening cutoff): 23 s on 16 vCPUs (AMD EPYC).", "Our DFT code, DD-RSH-CAM single point (6 atoms, 75 k-points): 48 s on 16 vCPUs (AMD EPYC).", "Our DFT code, DD-RSH-CAM's screened stand-in single point with band energies (6 atoms, 75 k-points, bands at 5 k-points): 80 s on 16 vCPUs (AMD EPYC).", "Our DFT code, r²SCAN single point, 2 runs (6 atoms): 7 s (75 k-points) and 7 s (192 k-points) on 4 vCPUs (AMD EPYC).", "Our DFT code, r²SCAN single point with band energies, 3 runs (6 atoms, 5×5×5 k-mesh): from 7 s (bands at 11 k-points) to 12 s (bands at 59 k-points) on 4 vCPUs (AMD EPYC), summing to 27 s.", "Our DFT code, HSE06 single point with band energies (6 atoms, 75 k-points, bands at 5 k-points): 80 s on 16 vCPUs (AMD EPYC).", "Our DFT code, r²SCAN DFPT Γ-point phonons, permittivity and Born charges with their ground state (6 atoms, 75 k-points, 7×7×7 k-mesh for the density and further k-points of its own for the field's response): 44 s on 16 vCPUs (AMD EPYC).", "pydefect, finite-size charge corrections, 10 runs: 2 to 3 s each on 4 vCPUs, summing to 21 s.", "Its runs, timed or not, include those on the perfect crystal, and the semilocal search for the defect's structures."]}}